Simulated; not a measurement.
{"formula": "PtP2S6", "space_group": "C2", "property": "point defect", "of": {"defect": "Pt vacancy"}, "method": {"name": "HSE06 supercell at one k-point, with the atoms held where r²SCAN+rVV10 left them after a search in PBEsol, and corrected for its size", "program": "VASP 6.6.1, with our DFT code for the band gap and the permittivities, and pydefect 0.10.1 for the correction"}, "notes": ["Charges from +2 to −4 were calculated, in a supercell of 54 atoms whose images lie 10.0 Å apart. There, at one mean-value k-point, away from Γ, VASP relaxed 48 defect structures with PBEsol, and then, with r²SCAN+rVV10, the best at each charge that the defect held. A relaxation stops, often at its first step in the second functional, once it is predicted to gain under 4 meV more in the first or 8 meV in the second, and that gain is counted. One that runs out of steps may have up to 50 meV left. The size correction (after Kumagai and Oba) uses a static permittivity of 5.3 to 11.5 by axis.", "The remaining notes are on the crystal's structure and ground state.", "The gap in r²SCAN+rVV10 is typically 20 to 30% too narrow, by our tests."], "caution": "Some of these results are doubtful; see the notes after them.", "values": {"host_band_gap_eV": 1.91, "stable_charges": null, "transition_levels": [{"charges": "+1/0", "above_valence_band_eV": 0.37, "below_conduction_band_eV": 1.54}, {"charges": "0/-2", "above_valence_band_eV": null, "below_conduction_band_eV": null}]}, "structure": {"cell": {"a": 5.784, "b": 10.016, "c": 6.705, "beta": 106.22}, "sites": [["Pt", "2a", 0, 0, 0], ["P", "4c", 0.0548, 0.6667, 0.1679], ["S", "4c", 0.2378, 0.8411, 0.2447], ["S", "4c", 0.2372, 0.1596, 0.2427], ["S", "4c", 0.2398, -0.0002, 0.7568]], "relaxed_in": "r²SCAN+rVV10", "starting_structure": "a calculated one from the Alexandria database"}, "ground_state": {"method": "r²SCAN+rVV10", "program": "our DFT code", "energy_above_hull_meV_per_atom": 8, "magnetic_order": "none"}, "notes_on_the_results": {"notes": ["VASP then ran HSE06 on seven of the defect's structures and on the perfect cell, with the atoms held. Those are the states that were stable in r²SCAN or might become so, and the hybrid hasn't tested any other charge. The valence-band top is the perfect cell's highest level, moved by r²SCAN's step from its k-point to the true top, and the gap of 1.9 eV is HSE06's by our DFT code. These values leave out spin–orbit coupling, which narrows the ground state's gap by 0.06 eV.", "A hybrid can put a charge's structures and spins in another order than r²SCAN+rVV10 does, and tends to favour bonds between anions. So any other one that r²SCAN+rVV10 had relaxed was to be repeated too, if by r²SCAN+rVV10's differences of energy it would come within 0.2 eV of being stable in HSE06, or within 0.8 eV where it has more such bonds than r²SCAN+rVV10's choice. That added one run, at a charge of −2. For the charge of −2, a state with one more such bond and no unpaired electron lies 0.28 eV below the first one that HSE06 ran, and takes its place. r²SCAN+rVV10 had put it 0.10 eV above its own choice.", "The level (+1/0) lies 0.37 eV above the valence-band top and 1.54 eV below the conduction-band bottom.", "At a charge of −2, its 6 nearest S (at first 2.42 Å away) move by up to 0.5 Å outwards and 0.7 Å inwards, and two S have formed a bond of 2.15 Å. At a charge of 0, one S atom nearby moves 2.6 Å, into the empty site, and then has 5 S at 2.14 to 2.59 Å. At a charge of +1, with one unpaired electron and 72% of the atoms' spin on two S, one S atom nearby moves 2.6 Å, into the empty site, and then has 3 S at 2.13 to 2.36 Å.", "At the higher charges, the vacancy's holes can bond the anions around it in many ways. So further starting structures brought those anions together, or moved one towards the empty site. The most promising new structures, if any, were also relaxed in r²SCAN+rVV10, and count where it finds them clearly lower. A still lower one isn't ruled out. This method has missed carriers that trap themselves on low-spin Co in its oxides, so it may miss one on Pt here, and a level near a band edge may in truth be deeper.", "At a charge of 0 and +1 it has in effect become S on Pt's site beside a vacancy of S. No barrier to that change was calculated, so a plain vacancy may persist, with other levels. Only the nearest neighbours are listed, so longer bonds may be left out.", "Separate calculations, on this crystal or similar ones, suggest that, at a charge of −1, the vacancy may have a lower structure than this search found, in which an atom of another element has left its own site for the empty one. So the values that this is estimated to change most aren't given, and others may be off by some tenths of an eV. The other values and notes are for the structures that were found, which may persist behind a barrier that wasn't calculated."], "on_the_method": {"known_error": "This sort of defect wasn't checked systematically, but donors' levels deeper than 0.1 eV were 0.3 eV from measured ones on average, and anion vacancies' 0.5 eV."}}, "run_times": {"this_property": ["Our DFT code, r²SCAN single point, 2 runs (9 atoms): 7 s (48 k-points) and 19 s (192 k-points) on 4 vCPUs (AMD EPYC).", "Our DFT code, r²SCAN single point with band energies, 3 runs (9 atoms, 48 k-points): from 9 s (bands at 10 k-points) to 23 s (bands at 120 k-points) on 4 vCPUs (AMD EPYC), summing to 44 s.", "Our DFT code, HSE06 single point with band energies (9 atoms, 100 k-points, bands at 8 k-points): 1.9 min on 16 vCPUs (Intel Xeon).", "Our DFT code, r²SCAN single point with band energies (9 atoms, 100 k-points, bands at 4 k-points): 11 s on 4 vCPUs (Intel Xeon).", "Our DFT code, r²SCAN DFPT Γ-point phonons, permittivity and Born charges with their ground state (9 atoms, 108 k-points, further k-points of its own for the field's response): 54 s on 16 vCPUs (Intel Xeon).", "pydefect, finite-size charge corrections, 49 runs: 2 to 4 s each on 4 vCPUs, summing to 2.2 min.", "Its runs, timed or not, include those on the perfect crystal, and the semilocal search for the defect's structures."]}}